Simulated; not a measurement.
{"formula": "Zr2Mn3Fe", "space_group": "Ama2", "property": "altermagnetism and spin splitting", "method": {"name": "r²SCAN", "program": "dft", "known_error": "Its classing of a given order agreed with a second analysis for all 137 antiferromagnets in our tests, so it is as sure as the calculated order and structure."}, "notes": ["The remaining notes are on the crystal's structure and ground state.", "r²SCAN puts the magnetic metals Cr, Fe and Co too low in energy beside many of their compounds, so one that has been made can seem unstable, most of all where that element is among its competing phases.", "A non-collinear magnetic order, of which none was calculated, may be lower.", "r²SCAN can give a metal moments that are too large, or that the real one lacks, and can choose the wrong order.", "r²SCAN's large moments on Mn made several metals' volumes over 5% too large in our tests."], "caution": "The crystal's structure or ground state is in some doubt; see the notes after the results.", "values": {"is_altermagnet": false, "largest_spin_moment_within_a_sphere_μB": 3.16, "best_other_order_less_best_altermagnet_meV_per_magnetic_atom": -32}, "structure": {"cell": {"a": 8.479, "b": 8.976, "c": 5.057}, "sites": [["Zr", "8c", 0.0617, 0.1693, 0], ["Mn", "4b", 0.25, 0.1681, 0.4876], ["Mn", "4b", 0.25, 0.4171, 0.7046], ["Mn", "4b", 0.25, 0.421, 0.212], ["Fe", "4a", 0, 0, 0.4728]], "relaxed_in": "r²SCAN", "starting_structure": "a calculated one from the Alexandria database"}, "ground_state": {"method": "r²SCAN", "program": "dft", "energy_above_hull_meV_per_atom": 70, "magnetic_order": "antiferromagnetic"}, "notes_on_the_results": {"notes": ["In the calculated order, spins are opposed in all of the Mn1–Mn2 pairs at 2.49 Å and in all of the Mn1–Mn3 pairs at 2.49 Å. An element's sites are numbered as they come in the structure. The real crystal's pattern can be another.", "It isn't an altermagnet, since a translation takes one spin's atoms to the other's, which makes the two spins' bands the same at every k-point. Of the orders that were searched, the best altermagnet lies 32 meV per Mn or Fe atom higher. That compares the best order of each sort on the structure and k-points of the search's rougher runs, and so leaves out what each gains by relaxing.", "The remaining notes are on the crystal's structure and ground state.", "The crystal's relaxation began in space group P6_3/mmc with 12 atoms in the primitive cell, and didn't keep that symmetry.", "Against the structure on which the magnetic orders were first compared, the lowest one's relaxation strains the crystal by up to 3.4% and shifts atoms by up to 0.14 Å."]}}